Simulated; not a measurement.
{"title": "On amorphous Al₂O₃ with 7.2 F per nm², one Al atom takes 2 Cl in exchange for the surface's halide", "sort": "ligand exchange", "process": "A model of a step in thermal atomic layer etching. Materials and reagents are varied systematically, so this pair needn't be a known or workable etch.", "surface": "amorphous Al₂O₃ with 7.2 F per nm². The reacting atom is one of the top Al atoms, chosen for its bonds to F. It starts with 2 O and 2 F as neighbours, of which 1 F is terminal.", "notation": "Each energy is that of its equation's right side less the left, so it's negative where energy is released. What isn't in square brackets is a gas.", "series": [{"series": "On fluorides and fluorinated surfaces, a metal atom takes 2 Cl in exchange for the surface's halide", "what_changes": "the surface", "here": "amorphous Al₂O₃ with 7.2 F per nm²"}, {"series": "On surfaces of Al₂O₃ that end in a halide, a metal atom takes 2 Cl in exchange for the surface's halide", "what_changes": "the face or the site", "here": "amorphous Al₂O₃ with 7.2 F per nm²"}, {"series": "On amorphous Al₂O₃ with 7.2 F per nm², one Al atom takes 2 of an anionic ligand in exchange for the surface's halide", "what_changes": "the ligand", "here": "Cl"}, {"series": "On amorphous Al₂O₃ with 7.2 F per nm², one Al atom takes one Cl after another", "what_changes": "their number", "here": 2}], "method": {"slab": "The slab was cut from a glass that the learned potential PET-MAD-S 1.6 quenched from the melt, and that r²SCAN+rVV10 relaxed to zero stress. Its lower part is held, and carries three split water molecules. That potential placed the water, and annealed the slab, and r²SCAN+rVV10 then chose among several forms. The top's F atoms took the places of the hydroxyls from four split water molecules. A search with that potential then led to a lower form of its top, which DFT confirmed and relaxed. For this record DFT relaxed all but the 52 held atoms of the slab's 103 (Al₃₆H₆O₅₃F₈), in a periodic cell of 10.36 by 10.70 Å at 90° (1.11 nm²) that is 30 Å high.", "dft": "Plane-wave PAW DFT in our DFT code, with a cutoff of 570 eV (around which the plane waves fade out), the Γ point alone, Gaussian smearing of 0.02 eV and a dipole correction. Each gas is one molecule in a box, at the same cutoff. Structures were converged on r²SCAN+rVV10's own forces, to 0.03 eV/Å unless a doubt says otherwise, by our optimiser, in which a learned potential only chooses the next point. Each energy is then a single point with a search for lower electronic states, magnetic ones included. The values in HSE06-D3(BJ), rev-vdW-DF2, RPBE and ωB97M-V are such single points on r²SCAN+rVV10's structures, and not those methods' own minima or saddles. RPBE has no dispersion term, so can put a state that dispersion binds, as it does a large adsorbed molecule, far too high. VASP 6.6.1 repeated r²SCAN+rVV10's single points, with its own PAW datasets and a cutoff of 600 eV.", "search": "Each changed surface was searched with the potential PET-MAD-S 1.6, learned from r²SCAN without spin, with D3(BJ) added, in 144 to 576 relaxations from random starts, short hot dynamics, ligands placed anew and hops of anions. Only forms in which every ligand is whole and bonded to the reacting atom, and no other metal atom has moved by over 1.6 Å, were counted. Those counts include a deeper search, from new starts and with more moves of anions, for the surface with 2 Cl on its Al atom and 2 F fewer and the surface without its Al atom and 3 F. Molecules' shapes and spins were searched with the learned potential OrbMol-v2. DFT relaxed the lowest one or few of each, and its own lowest is given. A lower form may exist."}, "known_errors": ["This sort missed our check against the temperatures at which chlorosilanes and TiCl₄ begin to etch fluoride powders, which tests only an order. Over 17 cases, the energy of an atom's whole removal from one flat face in r²SCAN+rVV10 put 28 of 38 like pairs (74%) in the measured order, where the mark was 75% and chance gives 50%. Those cases rest on seven slabs, and no other ligand or sort of surface was tested.", "A search with twice the effort and another seed led DFT to a form of one of the changed surfaces over 0.1 eV lower in 11 of 46 repeated cases (by up to 1.33 eV). Those repeats were made without any deeper search. On halides, slabs with 1.5 to 2.1 times the atoms changed 12 cases' energies by 0.076 eV on average (2.1% of their mean size), and by at most 0.22. VASP, on the same structures and where it found the same total moments, changed 26 cases' energies by 0.035 eV on average (1.3% of their mean size), and by at most 0.18. A finer k-mesh changed 24 cases' energies by 0.007 eV on average (0.2% of their mean size), and by at most 0.08.", "With two or more ligands on the atom, one search alone can miss a far lower form. ", "Molecules and crystals passed our check of the changes between like cases, against measured or tabulated enthalpies, which include the vibrations that these energies lack. r²SCAN+rVV10's mean errors, with their shares of the enthalpies' mean size, were 0.17 eV (5%) for 19 sublimations of halides, 0.10 eV (9%) for 13 gaseous dimers and adducts, 0.31 eV (33%) for 9 gas reactions that each exchange two to four F for Cl (half of it from InF₃ alone) and 0.33 eV (35%) for 4 reactions that form gaseous acetylacetonates. In the first two groups its values mostly lie above the enthalpies. On r²SCAN+rVV10's structures the four shares were 4, 8, 50 and 52% in HSE06-D3(BJ); 11, 10, 39 and 46% in rev-vdW-DF2; 43, 42, 41 and 53% in RPBE; 4, 5, 35 and 24% in ωB97M-V.", "Energies are electronic ones, extrapolated to no smearing, with no zero-point, thermal or entropy terms and no spin–orbit coupling. They hold for this slab and coverage, and the slab's size wasn't varied for this case.", "These are differences between minima. No barrier was calculated, nor any decomposition of the ligands, and each gas is the one written molecule, though some would condense or form larger ones."], "doubts": ["This is one patch of 1.1 nm² of one glass, whose sites differ from each other and from other patches'."], "values": [{"quantity": "energy to take up the last ligand from its acid", "definition": "[the surface with 1 Cl on its Al atom and 1 F fewer] + HCl → [the surface with 2 Cl on its Al atom and 2 F fewer] + HF", "eV": {"r²SCAN+rVV10": 0.41, "HSE06-D3(BJ)": 0.22, "rev-vdW-DF2": 0.32, "RPBE": 0.24, "ωB97M-V": 0.36, "r²SCAN+rVV10 in VASP": 0.42}, "agreement": "The 4 methods with dispersion agree on the sign, and span 0.19 eV, or 46% of r²SCAN+rVV10's value. RPBE, without dispersion, has the same sign as r²SCAN+rVV10."}, {"quantity": "energy for the atom to leave with its ligands", "definition": "[the surface with 2 Cl on its Al atom and 2 F fewer] → [the surface without its Al atom and 3 F] + AlFCl₂", "eV": {"r²SCAN+rVV10": 3.12, "HSE06-D3(BJ)": 3.18, "rev-vdW-DF2": 2.67, "RPBE": 1.62, "ωB97M-V": 3.02, "r²SCAN+rVV10 in VASP": 3.15}, "agreement": "The 4 methods with dispersion agree on the sign, and span 0.51 eV, or 16% of r²SCAN+rVV10's value. RPBE, without dispersion, has the same sign as r²SCAN+rVV10."}, {"quantity": "energy for the atom to leave as its plain halide", "definition": "[the starting surface] → [the surface without its Al atom and 3 F] + AlF₃", "eV": {"r²SCAN+rVV10": 3.32, "HSE06-D3(BJ)": 3.21, "rev-vdW-DF2": 2.76, "RPBE": 1.75, "ωB97M-V": 3.16, "r²SCAN+rVV10 in VASP": 3.37}, "agreement": "The 4 methods with dispersion agree on the sign, and span 0.56 eV, or 17% of r²SCAN+rVV10's value. RPBE, without dispersion, has the same sign as r²SCAN+rVV10."}, {"quantity": "energy of the whole removal from this site", "definition": "[the starting surface] + 2 HCl → [the surface without its Al atom and 3 F] + AlFCl₂ + 2 HF", "eV": {"r²SCAN+rVV10": 3.76, "HSE06-D3(BJ)": 3.52, "rev-vdW-DF2": 3.24, "RPBE": 2.15, "ωB97M-V": 3.59, "r²SCAN+rVV10 in VASP": 3.81}, "agreement": "The 4 methods with dispersion agree on the sign, and span 0.52 eV, or 14% of r²SCAN+rVV10's value. RPBE, without dispersion, has the same sign as r²SCAN+rVV10."}, {"quantity": "dimerisation energy of the product", "definition": "2 AlFCl₂ → (AlFCl₂)₂", "eV": {"r²SCAN+rVV10": -2.11, "HSE06-D3(BJ)": -1.98, "rev-vdW-DF2": -1.8, "RPBE": -1.43, "ωB97M-V": -2.01, "r²SCAN+rVV10 in VASP": -2.14}, "agreement": "The 4 methods with dispersion agree on the sign, and span 0.31 eV, or 15% of r²SCAN+rVV10's value. RPBE, without dispersion, has the same sign as r²SCAN+rVV10."}, {"quantity": "energy to take up the last ligand from another reagent", "definition": "[the surface with 1 Cl on its Al atom and 1 F fewer] + SiCl₄ → [the surface with 2 Cl on its Al atom and 2 F fewer] + SiFCl₃", "eV": {"r²SCAN+rVV10": -0.14, "HSE06-D3(BJ)": -0.21, "rev-vdW-DF2": -0.16, "RPBE": -0.22, "ωB97M-V": -0.16, "r²SCAN+rVV10 in VASP": -0.11}, "agreement": "The 4 methods with dispersion agree on the sign, and span 0.07 eV, or 50% of r²SCAN+rVV10's value. RPBE, without dispersion, has the same sign as r²SCAN+rVV10."}, {"quantity": "energy of the whole removal from this site by that reagent", "definition": "[the starting surface] + 2 SiCl₄ → [the surface without its Al atom and 3 F] + AlFCl₂ + 2 SiFCl₃", "eV": {"r²SCAN+rVV10": 2.67, "HSE06-D3(BJ)": 2.65, "rev-vdW-DF2": 2.28, "RPBE": 1.23, "ωB97M-V": 2.54, "r²SCAN+rVV10 in VASP": 2.75}, "agreement": "The 4 methods with dispersion agree on the sign, and span 0.39 eV, or 15% of r²SCAN+rVV10's value. RPBE, without dispersion, has the same sign as r²SCAN+rVV10."}], "notes": ["In the search for the surface with 2 Cl on its Al atom and 2 F fewer, the learned potential met a form 0.19 eV below its own lowest, in which a ligand was no longer bonded to the reacting atom, and which DFT didn't calculate. That form was passed over, so the state may be metastable."], "states": {"about": "All of these are r²SCAN+rVV10's, unless a key names another method. An atom's number is its place in the cell, and a bonded neighbour is any atom within about 1.3 times the sum of the covalent radii. A slab's gap and edges are those of the whole thin slab at its k-points, surface states and underside included, so they aren't the material's own. Where a molecule has no bound empty level, its LUMO is a state of its box. The dipole is the whole cell's, and is positive where its positive end is on top. Numbers differ from state to state. Positions are those of the reacting atom, its ligands and their bonded neighbours, or of the atoms around a vacancy, with the vacuum along +z.", "each": [{"state": "the starting surface", "formula": "Al₃₆H₆O₅₃F₈", "bonded_neighbours_Å": {"Al84": "F101 1.64, F100 1.75, O86 1.78, O87 1.80"}, "bonds_that_tie_it_to_the_surface_Å": {"Al84": [1.75, 1.78, 1.8]}, "bader_charges_e": {"Al84": 2.6}, "gap_eV": {"r²SCAN+rVV10": 4.63, "HSE06-D3(BJ)": 5.66}, "band_edges_from_the_vacuum_eV": {"r²SCAN+rVV10": {"highest_filled": -8.27, "lowest_empty": -3.63}, "HSE06-D3(BJ)": {"highest_filled": -9.13, "lowest_empty": -3.47}}, "dipole_e_Å": -1.2, "positions_Å": "Al84 7.92 0.13 15.73; O86 7.71 1.89 15.75; O87 6.61 -0.63 14.77; F100 9.49 0.29 14.96; F101 8.12 -0.68 17.14"}, {"state": "the surface with 1 Cl on its Al atom and 1 F fewer", "formula": "Al₃₆H₆O₅₃ClF₇", "other_starts_relaxed_by_dft_lie_higher_by_eV": [0.11, 0.16, 0.24], "bonded_neighbours_Å": {"Al84": "F100 1.75, O86 1.78, O87 1.80, Cl103 2.08"}, "bonds_that_tie_it_to_the_surface_Å": {"Al84": [1.75, 1.78, 1.8]}, "ligands'_bonds_to_metal_atoms_Å": ["Cl: Cl103–Al84 2.08"], "rise_from_its_starting_place_Å": 0.02, "bader_charges_e": {"Al84": 2.56, "Cl103": -0.82}, "gap_eV": {"r²SCAN+rVV10": 4.63, "HSE06-D3(BJ)": 5.66}, "dipole_e_Å": -1.18}, {"state": "the surface with 2 Cl on its Al atom and 2 F fewer", "formula": "Al₃₆H₆O₅₃Cl₂F₆", "other_starts_relaxed_by_dft_lie_higher_by_eV": [0.08, 0.15, 0.15], "bonded_neighbours_Å": {"Al84": "O86 1.79, O87 1.82, Cl103 2.08, Cl102 2.16"}, "bonds_that_tie_it_to_the_surface_Å": {"Al84": [1.79, 1.82]}, "ligands'_bonds_to_metal_atoms_Å": ["Cl: Cl102–Al84 2.16", "Cl: Cl103–Al84 2.08"], "rise_from_its_starting_place_Å": 0.47, "bader_charges_e": {"Al84": 2.53, "Cl102": -0.82, "Cl103": -0.82, "sum over the ligands": -1.65}, "gap_eV": {"r²SCAN+rVV10": 4.38, "HSE06-D3(BJ)": 5.21}, "band_edges_from_the_vacuum_eV": {"r²SCAN+rVV10": {"highest_filled": -8.36, "lowest_empty": -3.99}, "HSE06-D3(BJ)": {"highest_filled": -9.03, "lowest_empty": -3.82}}, "dipole_e_Å": -1.42, "positions_Å": "Al84 7.41 0.18 16.21; O86 7.63 1.89 15.75; O87 6.54 -0.63 14.83; Cl102 9.53 -0.25 16.33; Cl103 6.32 -0.13 17.96"}, {"state": "HCl", "formula": "HCl", "bonded_neighbours_Å": {"H1": "Cl2 1.28"}, "bader_charges_e": {"H1": 0.29, "Cl2": -0.29}}, {"state": "HF", "formula": "HF", "bonded_neighbours_Å": {"H1": "F2 0.92"}, "bader_charges_e": {"H1": 0.72, "F2": -0.72}}, {"state": "the surface without its Al atom and 3 F", "formula": "Al₃₅H₆O₅₃F₅", "other_starts_relaxed_by_dft_lie_higher_by_eV": [0.28, 0.71], "bonded_neighbours_Å": {"O84": "Al82 1.69, Al75 1.70", "Al82": "O74 1.68, O84 1.69, O53 1.78, O85 1.92", "Al72": "O74 1.68, O78 1.76, O70 1.80, O59 1.88", "O85": "Al60 1.76, Al51 1.79, Al82 1.92", "Al63": "O77 1.72, O52 1.79, O66 1.80, O48 1.81", "Al60": "O67 1.76, O85 1.76, O47 1.77, O48 1.79", "Al62": "O80 1.75, O67 1.79, O53 1.79, O69 1.83", "Al51": "O85 1.79, O38 1.80, O64 1.82, O59 1.85"}, "gap_eV": {"r²SCAN+rVV10": 4.07, "HSE06-D3(BJ)": 5.1}, "dipole_e_Å": -1.22, "positions_Å": "Al51 5.98 -0.50 11.75; Al60 8.16 1.92 12.06; Al62 6.11 3.45 13.72; Al63 11.06 1.40 13.57; Al72 7.09 -2.19 13.90; Al82 6.81 0.66 14.44; O84 8.17 1.27 15.23; O85 7.17 0.56 12.56"}, {"state": "AlFCl₂", "formula": "AlCl₂F", "bonded_neighbours_Å": {"Al1": "F2 1.63, Cl4 2.06, Cl3 2.06"}, "bader_charges_e": {"Al1": 2.5, "F2": -0.87, "Cl3": -0.81, "Cl4": -0.81}, "homo_lumo_gap_eV": {"r²SCAN+rVV10": 6.73, "HSE06-D3(BJ)": 7.37}, "positions_Å": "Al1 8.07 8.00 8.28; F2 7.46 8.01 6.76; Cl3 8.34 6.20 9.24; Cl4 8.53 9.80 9.18"}, {"state": "AlF₃", "formula": "AlF₃", "bonded_neighbours_Å": {"Al1": "F4 1.63, F3 1.63, F2 1.63"}, "bader_charges_e": {"Al1": 2.6, "F4": -0.87}}, {"state": "(AlFCl₂)₂", "formula": "Al₂Cl₄F₂", "bonded_neighbours_Å": {"Al1": "F6 1.80, F2 1.80, Cl4 2.06, Cl3 2.06", "Al5": "F2 1.80, F6 1.80, Cl8 2.06, Cl7 2.06"}, "bader_charges_e": {"Al1": 2.53, "Al5": 2.53, "F6": -0.91, "Cl8": -0.81}}, {"state": "SiCl₄", "formula": "SiCl₄", "bonded_neighbours_Å": {"Si1": "Cl3 2.02, Cl2 2.02, Cl5 2.02, Cl4 2.02"}, "bader_charges_e": {"Si1": 3.03, "Cl5": -0.76}}, {"state": "SiFCl₃", "formula": "SiCl₃F", "bonded_neighbours_Å": {"Si1": "F2 1.57, Cl3 2.01, Cl4 2.01, Cl5 2.01"}, "bader_charges_e": {"Si1": 3.14, "F2": -0.86, "Cl5": -0.76}}]}, "run_times": ["r²SCAN+rVV10 relaxation in our DFT code, with the learned potential PET-MAD choosing the steps, 15 runs (99 to 103 atoms): 34 to 123 s each on 16 vCPUs (AMD EPYC, Intel Xeon, Intel Xeon 6975P-C).", "r²SCAN+rVV10 single point in our DFT code, with a search for lower electronic states, 15 runs (99 to 103 atoms): 38 to 72 s each on 16 vCPUs (AMD EPYC, Intel Xeon).", "search for low forms with the learned potential PET-MAD and D3(BJ), 7 runs (99 to 103 atoms): 1,004 to 3,803 s each on 16 vCPUs (AMD EPYC, Intel Xeon).", "search for low forms with the learned potential PET-MAD and D3(BJ) (103 atoms): 2,153 s on 32 vCPUs (Intel Xeon).", "rev-vdW-DF2 single point in our DFT code, with a search for lower electronic states, 5 runs (99 to 103 atoms): 38 to 75 s each on 16 vCPUs (AMD EPYC, Intel Xeon).", "RPBE single point in our DFT code, with a search for lower electronic states, 5 runs (99 to 103 atoms): 20 to 43 s each on 16 vCPUs (AMD EPYC, Intel Xeon).", "HSE06-D3(BJ) single point in our DFT code, with a search for lower electronic states, 4 runs (99 to 103 atoms): 12 to 14 s each on one H200.", "ωB97M-V single point in our DFT code, with a search for lower electronic states, 4 runs (99 to 103 atoms): 21 to 26 s each on one H200.", "search for a molecule's low forms with the learned potential OrbMol-v2, 7 runs (2 to 7 atoms): 9 to 21 s each on 8 vCPUs (AMD EPYC).", "r²SCAN+rVV10 relaxation of a molecule in our DFT code, with the learned potential OrbMol-v2 choosing the steps, 7 runs (2 to 8 atoms): 12 to 19 s each on 16 vCPUs (AMD EPYC).", "r²SCAN+rVV10 single point of a molecule in our DFT code, with a search for lower electronic states, 7 runs (2 to 8 atoms): 29 to 37 s each on 8 vCPUs (AMD EPYC).", "rev-vdW-DF2 single point of a molecule in our DFT code, with a search for lower electronic states, 7 runs (2 to 8 atoms): 18 to 26 s each on 8 vCPUs (AMD EPYC).", "RPBE single point of a molecule in our DFT code, with a search for lower electronic states, 7 runs (2 to 8 atoms): 9 to 12 s each on 8 vCPUs (AMD EPYC).", "HSE06-D3(BJ) single point of a molecule in our DFT code, with a search for lower electronic states, 6 runs (2 to 5 atoms): 17 to 28 s each on 8 vCPUs (AMD EPYC).", "ωB97M-V single point of a molecule in our DFT code, with a search for lower electronic states, 6 runs (2 to 5 atoms): 56 to 99 s each on 8 vCPUs (AMD EPYC).", "HSE06-D3(BJ) single point in our DFT code, with a search for lower electronic states (99 atoms): 328 s on 16 vCPUs (Intel Xeon).", "ωB97M-V single point in our DFT code, with a search for lower electronic states (99 atoms): 531 s on 16 vCPUs (Intel Xeon).", "HSE06-D3(BJ) single point of a molecule in our DFT code, with a search for lower electronic states (8 atoms): 12 s on one H200.", "ωB97M-V single point of a molecule in our DFT code, with a search for lower electronic states (8 atoms): 17 s on one H100."]}